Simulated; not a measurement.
{"film": "amorphous In–Zn oxide (In:Zn = 1:2)", "defect": "an oxygen vacancy", "method": "Plane-wave PAW DFT in VASP 6.6.1, with the potentials In_d, Ga_d_GW, Zn, O and H, at 450 eV, in a periodic amorphous cell of about 72 metal atoms, made self-consistent at the one k-point (¼, ¼, ¼). Each run begins with a rough one in PBEsol, which in a charged cell gives a BRMIX warning, as it starts from neutral atoms. Every run is a single point at a structure that r²SCAN relaxed in our DFT code, in a cell that a learned potential had quenched. A defect's structure is a minimum from a search about one site. It needn't be the lowest there, nor its charge the stable one. The cell has one defect for about 100 O, and a uniform background cancels any charge. Its O are matched to the perfect film's by the least movement, which also names any vacant site, and a distance from the defect is from the nearest of that site and its H. The O K edge is the absorption of X-rays by one O's 1s electron, in the dipole approximation, as the mean of three polarisations. The cell is made self-consistent, without spin, with a whole 1s electron or half of one taken from that O and from the cell, in the meta-GGA r²SCAN or LAK. With that density held, the empty levels are found at four special k-points. A line's energy is its level, plus the cost in total energy of the whole hole in the same functional, plus one constant for each method, which puts crystalline ZnO's highest peak at 537.6 eV, the median of seven published spectra, which span 1.1 eV. Lines are Gaussians, 1 eV wide at half height, and there are no vibrations or excitations of a second electron. Everything is for 528 to 548 eV. The edge is where the cross-section first reaches 0.25 Mb, the mean energy is weighted by it, and a peak is a maximum that stands out by 3% of the highest. An initial-state shift is the depth of r²SCAN's 1s level with no hole, less the mean in the perfect cell. For that, the levels of the half of the atoms that lie furthest from the defect are aligned with the perfect cell's. The O is the hydroxyl's, or at a vacancy the one within 4 Å whose level the vacancy changes most, up or down. It's compared with the O at the same site of the perfect film. A film's spectrum would be the mean over all its O. The initial-state shifts aren't corrected for the charged defect's periodic images or background. In, Ga and Zn count as bonded to O within 2.65, 2.35 and 2.5 Å, and to H within 2.45, 2.2 and 2.25, and H to O within 1.3.", "film's_making": "The film is modelled by 7 cubic, periodic and stoichiometric cells of 156 atoms, with no surface and no hydrogen of their own. A learned potential cooled each from a melt, at 10 K/ps from 1,900 to 700 K, at no pressure. 1 more of this film's cells was dropped for beginning to crystallise. r²SCAN relaxed the cells to zero pressure, though a cube keeps a shear stress of about 1 GPa, and aged them: it put a vacancy (neutral, and +2) or a proton at each O, or a hydride beside each metal atom, relaxed, undid that and relaxed again, and kept any form that was over 0.04 eV lower with no O–O or metal–metal bond. A wider search can still find lower ones. A sputtered or ALD film isn't made so, and its structure may differ.", "known_errors": "At three sites in r²SCAN with a whole hole, a 3×3×3 mesh in place of the four k-points changed the cross-section by 1% on average, and moved the edge and peaks by at most 0.1 eV, though a faint peak can come or go. No larger cell was tried, and no second code has repeated a spectrum.", "lab_check": "Six measured peaks of crystalline β-Ga₂O₃, In₂O₃ and Mg(OH)₂ were compared with our nearest ones. On the scale that we had fixed beforehand, from the highest peaks of ZnO and MgO, r²SCAN's with a whole hole were 1.0 eV off on average, or 30% of the peaks' spacing, which misses our bar of 15%. That matched different peaks of MgO, so after seeing the spectra we set the scale here on ZnO alone. On it the miss is 0.5 eV (15%) with a whole hole in either functional, which is no fresh test. Half a hole does as well on the oxides, but gives no separate first peak in the hydroxide. The heights weren't checked, and we found no measured spectrum of a film like these or of a defect.", "series": "O K edges: oxygen vacancies in amorphous In–Zn oxide (In:Zn = 1:2)", "cell": {"name": "cell 4, site 141", "atoms_with_no_defect": "In24 Zn48 O84", "side_Å": 12.48, "film's_density_g/cm³": 6.17}, "charge": "+2", "metals_about_the_vacant_site_in_the_perfect_film": "InZn3", "atoms_within_4_Å_of_the_defect_or_described_below,_by_their_numbers_in_this_cell,_xyz_in_Å": "the vacant site: 0.00 0.00 0.00; Zn 25: -1.21 1.39 -0.85; Zn 45: -1.24 -0.39 1.63; O 76: -0.56 -2.02 0.50; O 89: -0.92 -0.17 -1.99; Zn 54: 2.24 1.14 0.01; O 112: 2.54 -0.74 0.14; O 74: -2.50 0.74 0.52; In 4: -0.47 -2.23 -1.55; In 18: 1.50 -1.92 1.51; O 104: -0.56 1.22 2.59; O 143: 1.76 1.43 -1.85; Zn 59: 1.06 -0.04 -2.96; O 92: -1.05 3.10 0.16; O 123: 0.25 -1.28 3.03; Zn 33: 0.11 2.85 1.76; O 94: 1.39 -1.90 -2.41; O 103: 1.98 2.70 1.09; Zn 62: -2.22 -2.84 1.17; O 84: -2.57 2.19 -2.06; Zn 38: 3.19 -1.73 -1.63", "about_this_form": ["The film doesn't go back once this defect is undone, so its changes include a lasting rearrangement."], "O": "atom 89", "is": "the most changed O within 4 Å", "neighbours_(and_how_many_O_each_metal_has)": "Zn at 1.96 Å (4 O), In at 2.15 Å (5 O), In at 2.15 Å (4 O), Zn at 2.21 Å (5 O)", "from_the_defect_Å": 2.2, "in_the_perfect_film": "In at 2.04 Å (5 O), In at 2.10 Å (6 O), In at 2.20 Å (5 O), Zn at 2.40 Å (5 O)", "moved_from_there_Å": 1.43, "initial-state_shift_in_r²SCAN_eV": 0.43, "of_which_the_change_from_the_perfect_film_eV": 0.84, "absorption_in_the_perfect_film": {"cross-section_in_Mb_at_every_0.5_eV_from_528_eV": {"r²SCAN, whole hole": "0.00 0.00 0.00 0.00 0.02 0.09 0.22 0.40 0.57 0.71 0.80 0.81 0.69 0.58 0.55 0.53 0.56 0.68 0.67 0.57 0.60 0.64 0.62 0.65 0.69 0.66 0.68 0.70 0.60 0.47 0.36 0.32 0.33 0.35 0.38 0.37 0.33 0.29 0.30 0.34 0.35", "r²SCAN, half a hole": "0.00 0.00 0.00 0.02 0.06 0.14 0.28 0.46 0.62 0.73 0.85 0.89 0.78 0.69 0.59 0.58 0.71 0.77 0.70 0.69 0.71 0.69 0.72 0.80 0.79 0.82 0.92 0.90 0.74 0.55 0.42 0.39 0.42 0.45 0.46 0.43 0.36 0.35 0.39 0.39 0.37", "LAK, whole hole": "0.00 0.00 0.00 0.01 0.03 0.10 0.23 0.41 0.56 0.68 0.76 0.78 0.68 0.57 0.54 0.52 0.55 0.66 0.65 0.55 0.58 0.61 0.59 0.62 0.66 0.64 0.65 0.68 0.60 0.47 0.37 0.33 0.33 0.36 0.38 0.37 0.33 0.28 0.29 0.33 0.34"}, "peaks_in_eV_(and_Mb)": {"r²SCAN, whole hole": "533.3 (0.82), 536.7 (0.70), 539.9 (0.69), 541.3 (0.71), 545.2 (0.38)", "r²SCAN, half a hole": "533.3 (0.90), 536.4 (0.77), 541.2 (0.93), 544.9 (0.46)", "LAK, whole hole": "533.4 (0.78), 536.7 (0.68), 540.0 (0.66), 541.4 (0.68), 545.1 (0.38)"}, "edge_eV": {"r²SCAN, whole hole": 531.1, "r²SCAN, half a hole": 530.92, "LAK, whole hole": 531.05}, "mean_energy_eV": {"r²SCAN, whole hole": 538.51, "r²SCAN, half a hole": 538.62, "LAK, whole hole": 538.52}}, "absorption_with_the_defect": {"cross-section_in_Mb_at_every_0.5_eV_from_528_eV": {"r²SCAN, whole hole": "0.00 0.00 0.00 0.00 0.00 0.02 0.09 0.29 0.58 0.77 0.83 0.75 0.68 0.72 0.74 0.68 0.69 0.83 0.93 0.91 0.84 0.73 0.65 0.57 0.51 0.47 0.41 0.37 0.35 0.33 0.34 0.38 0.39 0.39 0.40 0.40 0.38 0.35 0.33 0.31 0.30", "r²SCAN, half a hole": "0.00 0.00 0.00 0.00 0.02 0.07 0.19 0.37 0.55 0.73 0.81 0.83 0.80 0.78 0.74 0.69 0.78 0.95 1.09 1.11 1.02 0.91 0.85 0.78 0.71 0.61 0.51 0.47 0.42 0.42 0.47 0.48 0.47 0.48 0.48 0.45 0.43 0.39 0.35 0.34 0.35", "LAK, whole hole": "0.00 0.00 0.00 0.00 0.01 0.03 0.11 0.34 0.63 0.77 0.78 0.70 0.66 0.72 0.72 0.67 0.68 0.81 0.87 0.84 0.79 0.71 0.64 0.56 0.49 0.45 0.40 0.35 0.33 0.32 0.33 0.37 0.39 0.39 0.40 0.41 0.39 0.36 0.33 0.30 0.29"}, "peaks_in_eV_(and_Mb)": {"r²SCAN, whole hole": "532.9 (0.83), 534.8 (0.74), 537.1 (0.93), 545.2 (0.40)", "r²SCAN, half a hole": "533.5 (0.83), 537.3 (1.12), 543.3 (0.49)", "LAK, whole hole": "532.8 (0.79), 534.8 (0.73), 537.0 (0.87), 545.3 (0.41)"}, "edge_eV": {"r²SCAN, whole hole": 531.43, "r²SCAN, half a hole": 531.17, "LAK, whole hole": 531.34}, "mean_energy_eV": {"r²SCAN, whole hole": 538.35, "r²SCAN, half a hole": 538.5, "LAK, whole hole": 538.33}}, "change_from_the_perfect_film_eV": {"edge": {"r²SCAN, whole hole": 0.33, "r²SCAN, half a hole": 0.26, "LAK, whole hole": 0.28}, "mean energy": {"r²SCAN, whole hole": -0.16, "r²SCAN, half a hole": -0.13, "LAK, whole hole": -0.19}}, "run_times": ["r²SCAN ground state, with core levels and field gradients, in VASP, 2 runs (155 to 156 atoms): 622 to 675 s each on 16 vCPUs (AMD EPYC).", "r²SCAN single point with a core hole, and its absorption at that density, in VASP, 2 runs (155 to 156 atoms): 1,520 to 1,963 s each on 16 vCPUs (Intel Xeon).", "r²SCAN single point with half a core hole, and its absorption at that density, in VASP, 2 runs (155 to 156 atoms): 1,388 to 1,860 s each on 16 vCPUs (AMD EPYC, Intel Xeon).", "LAK single point with a core hole, and its absorption at that density, in VASP, 2 runs (155 to 156 atoms): 1,411 to 2,272 s each on 16 vCPUs (AMD EPYC, Intel Xeon).", "LAK ground state, with core levels and field gradients, in VASP, 2 runs (155 to 156 atoms): 534 to 681 s each on 16 vCPUs (AMD EPYC)."]}